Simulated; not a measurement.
{"formula": "CeCu5Sn", "space_group": "Pnma", "property": "electric field gradients and quadrupole couplings", "method": {"name": "r²SCAN", "program": "dft", "known_error": "In our tests on 74 crystals, none a known magnet or with a U, 83 quadrupole couplings lay typically 10% from the measured ones, but small ones can be far off, and in four salts with nearly degenerate d orbitals Fe's Mössbauer splittings were mostly 1.6 to 3 times too large."}, "notes": ["The gradients are for atoms at rest. Vzz is the tensor's principal value of largest size. A coupling is the size of eQVzz/h, for the isotope's tabulated quadrupole moment Q (Stone, IAEA, INDC(NDS)-0833, 2021). A site's number counts its element's sites in the structure's order.", "Spin–orbit coupling is left out, which can move the gradients at and beside Ce and Sn. In our tests it moved some heavy elements' by next to nothing, and Bi's in Bi₂Se₃ by over half.", "The gradients are those of the magnetic state, whose order, uneven filling of the orbitals or slight distortion can give a site a gradient or an asymmetry that the structure's symmetry forbids. Where it makes a site's atoms differ, the largest is given. An NQR line leaves out the hyperfine field of that order, which would split it.", "The remaining notes are on the crystal's structure and ground state.", "r²SCAN leaves the 4f electron of trivalent Ce at the Fermi level, which can make an insulator a metal. A partly filled 4f shell has several states in r²SCAN, and a calculation can end in one that is up to 0.1 eV per atom above the lowest.", "r²SCAN can give a metal moments that are too large, or that the real one lacks, and can choose the wrong order."], "caution": "Some of these results are doubtful; see the notes after them.", "structure": {"cell": {"a": 8.278, "b": 5.048, "c": 10.558}, "sites": [["Ce", "4c", 0.2455, 0.25, 0.0587], ["Cu", "4c", 0.0805, 0.25, 0.5167], ["Cu", "4c", 0.1781, 0.25, 0.7448], ["Cu", "4c", 0.4332, 0.25, 0.6068], ["Cu", "8d", 0.0707, 0.5004, 0.3124], ["Sn", "4c", 0.361, 0.25, 0.3604]], "relaxed_in": "r²SCAN", "starting_structure": "a calculated one from the Materials Project"}, "values": {"sites": {"Ce": {"Vzz_1e21_V_per_m2": null}, "Cu1": {"Vzz_1e21_V_per_m2": -4.73, "asymmetry": 0.71, "Vzz_axis": "at 32° to its shortest bond (to Cu)", "isotope": "63Cu", "quadrupole_coupling_size_MHz": 25.1, "highest_NQR_line_MHz": 13.6}, "Cu2": {"Vzz_1e21_V_per_m2": -3.5, "asymmetry": 0.69, "Vzz_axis": "at 31° to its shortest bond (to Cu)", "isotope": "63Cu", "quadrupole_coupling_size_MHz": 18.6, "highest_NQR_line_MHz": 10.0}, "Cu3": {"Vzz_1e21_V_per_m2": -4.88, "asymmetry": 0.89, "Vzz_axis": "along c", "isotope": "63Cu", "quadrupole_coupling_size_MHz": 25.9, "highest_NQR_line_MHz": 14.6}, "Cu4": {"Vzz_1e21_V_per_m2": -2.79, "asymmetry": 0.79, "Vzz_axis": "at 61° to its shortest bond (to Cu)", "isotope": "63Cu", "quadrupole_coupling_size_MHz": 14.8, "highest_NQR_line_MHz": 8.15}, "Sn": {"Vzz_1e21_V_per_m2": -7.98, "asymmetry": 0.08}}}, "ground_state": {"method": "r²SCAN", "program": "dft", "energy_above_hull_meV_per_atom": 17, "magnetic_order": "antiferromagnetic", "kind_of_order_is_decided_in_this_method": false}, "notes_on_the_results": {"notes": ["In 10²¹ V/m², Vzz comes out as +2.3 (asymmetry 0.27) at Ce. That isn't given as a value, since the f shell may be partly filled, and this calculation can't be relied on for which of its orbitals are filled.", "By Löwdin's projections, Cu1's d orbitals hold 9.73 electrons, and dxy + dx²−y² − (dxz + dyz)/2 − dz² is 0.00, with z along the axis of Vzz; Cu2's d orbitals hold 9.76 electrons, and dxy + dx²−y² − (dxz + dyz)/2 − dz² is −0.01, with z along the axis of Vzz; Cu3's d orbitals hold 9.74 electrons, and dxy + dx²−y² − (dxz + dyz)/2 − dz² is 0.00, with z along the axis of Vzz. These counts move charge from anions to cations, so they compare only between sites with like neighbours, and to about 0.03 electron. A positive imbalance makes Vzz more positive, but uneven p orbitals, which aren't counted, often outweigh it.", "At Sn, a coarser mesh of k-points may change the gradient by up to a quarter, or by 0.04 × 10²¹ V/m² where it is small.", "Where the asymmetry is near 1, Vzz's sign and axis say little.", "The remaining notes are on the crystal's structure and ground state.", "The magnetic order is undecided, since a search that included doubled cells couldn't be completed, and an order in one may lie lower. Within the cell too, the lowest states are too close to rank with confidence."]}, "run_times": {"this_property": ["r²SCAN single point with electric field gradients, with its SCF unconverged, 3 runs (28 atoms, spin-polarised): from 7.2 min (120 k-points) to 28 min (240 k-points) on 16 vCPUs, summing to 56 min.", "r²SCAN single point with electric field gradients, 2 runs (28 atoms, spin-polarised): 34 min (240 k-points) and 41 min (120 k-points) on 32 vCPUs (Intel Xeon).", "r²SCAN single point, with its SCF unconverged (28 atoms, 200 k-points, spin-polarised): 30 min on 16 vCPUs (Intel Xeon).", "r²SCAN single point (28 atoms, 200 k-points, spin-polarised): 53 min on 32 vCPUs (Intel Xeon).", "Together these used 91 vCPU-hours."]}}